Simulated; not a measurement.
{"formula": "ScIr3B4", "space_group": "P6_3/m", "property": "Mössbauer parameters", "of": {"nucleus": "193Ir"}, "method": {"name": "r²SCAN", "program": "dft", "known_error": "These runs use's own PAW data, which differ from the ground state's."}, "notes": ["Spin–orbit coupling is left out, which can move the gradients at and beside Ir. In our tests it moved some heavy elements' by next to nothing, and Bi's in Bi₂Se₃ by over half."], "structure": {"cell": {"a": 7.58, "c": 3.457}, "sites": [["Sc", "2c", "1/3", "2/3", 0.25], ["Ir", "6h", 0.3295, 0.0766, 0.25], ["B", "2b", 0, 0, 0], ["B", "6h", 0.4516, 0.4014, 0.25]], "relaxed_in": "r²SCAN", "starting_structure": "a measured one from the Crystallography Open Database"}, "values": {"sites": {"Ir": {"isomer_shift_mm_per_s": 0.24, "quadrupole_splitting_mm_per_s": 2.67, "Vzz_1e21_V_per_m2": 16.1, "asymmetry": 0.67, "Vzz_axis": "along c"}}}, "ground_state": {"method": "r²SCAN", "program": "dft", "energy_above_hull_meV_per_atom": 0, "magnetic_order": "none"}, "notes_on_the_results": {"notes": ["The parameters are for atoms at rest. Velocities are for the γ ray of 73 keV. The splitting has the sign of eQVzz, for the ground level's tabulated quadrupole moment Q of +751 mb (Stone, IAEA, INDC(NDS)-0833, 2021).", "By Löwdin's projections in the DFT code, Ir's d orbitals hold 7.81 electrons, and dxy + dx²−y² − (dxz + dyz)/2 − dz² is −0.07, with z along the axis of Vzz. These counts move charge from anions to cations, so they compare only between sites with like neighbours, and to about 0.03 electron. A positive imbalance makes Vzz more positive, but uneven p orbitals, which aren't counted, often outweigh it.", "The isomer shift is against Ir metal, from the density at the nucleus by a straight line that is fitted to the measured shifts of 7 sites. So few sites make the known error itself unsure, and five of them are complex ions, which we calculated in salts of our own choice."]}, "run_times": {"this_property": ["r²SCAN single point with electric field gradients (16 atoms, 1,350 k-points): 47 s on 4 vCPUs (Intel Xeon).", "r²SCAN single point with electric field gradients on a coarser k-mesh as a check (16 atoms, 686 k-points): 22 s on 4 vCPUs (Intel Xeon).", "r²SCAN single point (16 atoms, 686 k-points): 7 s on 16 vCPUs (AMD EPYC).", "Together these used 6.5 vCPU-minutes."]}}